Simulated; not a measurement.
{"formula": "PtGeSe3", "space_group": "C2/m", "property": "spin–orbit splittings at the band edges", "method": {"name": "r²SCAN with spin–orbit coupling", "program": "dft", "known_error": "In our tests on 11 semiconductors with no atom heavier than tellurium, r²SCAN's split-off energies were typically 5% under the measured ones (in Carrier and Wei, arXiv:cond-mat/0403409), while its gaps are usually too narrow, and its spin splittings have had only one test against measurement (Sakano et al., arXiv:1205.3005)."}, "notes": ["The bands, and so the gap, were made self-consistent with spin–orbit coupling, with no atom moved.", "The crystal has an inversion, which with time reversal keeps every level twofold, so no band's spins are split.", "Coordinates of k are in the reciprocal axes of the conventional cell."], "caution": "The crystal's structure or ground state is in some doubt; see the notes after the results.", "structure": {"cell": {"a": 14.92, "b": 3.645, "c": 9.532, "beta": 107.72}, "sites": [["Pt", "4i", 0.1195, 0, 0.4749], ["Ge", "4i", 0.4169, 0, 0.1936], ["Se", "4i", 0.1289, 0, 0.9721], ["Se", "4i", 0.3189, 0, 0.3513], ["Se", "4i", 0.4155, 0, 0.7042]], "relaxed_in": "r²SCAN+rVV10", "starting_structure": "a calculated one from the Open Quantum Materials Database"}, "values": {"r²SCAN_gap_without_the_coupling_eV": 0.87, "r²SCAN_gap_with_the_coupling_eV": 0.81, "valence_top_at": "zone-boundary point k = (0, 0, 0.5)", "conduction_bottom_at": "zone-boundary point k = (0, 0, 0.5)", "valence_spin_splitting_meV": 0, "valence_spin_splitting_coefficient_α_eV_Å": 0, "conduction_spin_splitting_meV": 0, "conduction_spin_splitting_coefficient_α_eV_Å": 0}, "ground_state": {"method": "r²SCAN+rVV10", "program": "dft", "energy_above_hull_meV_per_atom": 80, "magnetic_order": "none"}, "notes_on_the_results": {"notes": ["Without the coupling, neither edge is a threefold level that lies clear of the other bands, so no split-off energy is given.", "The remaining notes are on the crystal's structure and ground state.", "The crystal's relaxation moved far from the starting structure.", "At its size, the gap in r²SCAN+rVV10 is typically 20 to 40% too narrow, by our tests, and can be under half the real one."]}, "run_times": {"this_property": ["r²SCAN single point, 2 runs (10 atoms): 9 s (60 k-points) and 20 s (180 k-points) on 4 vCPUs (AMD EPYC).", "r²SCAN single point with band energies (10 atoms, 120 k-points, bands at 138 k-points): 13 s on 16 vCPUs (AMD EPYC).", "r²SCAN single point with band energies (10 atoms, 120 k-points, bands at 5 k-points): 15 s on 4 vCPUs (AMD EPYC).", "r²SCAN+SOC single point with band energies (10 atoms, 60 k-points, with a search for the band edges over many further k-points): 15 s on 16 vCPUs (AMD EPYC).", "Together these used 10 vCPU-minutes."]}}